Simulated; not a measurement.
{"series": "Permittivity and gap: perovskite CaTiO₃ with 2 M for Ca and 2 Al for Ti in 8 formula units, with its cations in a quasi-random order, stress-free", "what_changes": "M", "about": "These values are gathered from the members' own records, and the series may have further members that aren't given here. A pair of members is compared in the methods that have both. The methods disagree on it if two put it in opposite orders, each by more than any stated margin, and it's otherwise too close to tell if one is within that margin. Signs are counted likewise. A percentage is null where the mean size is within the margin. Agreement between methods doesn't show that they're right.", "quantities": [{"quantity": "1000 over the mean static permittivity", "methods_and_checks": ["DFT in VASP at 0 K, in small ordered cells, from structures that the learned potential PET-MAD proposed. Each functional has its own relaxations. A ferroelectric cell's permittivity is that of one frozen domain. So a dopant or strain that makes it more polar can lower it here, and yet raise it at room temperature, by bringing the Curie point nearer. No such permittivity has a check against measurements. Of the checks against measurements that bear on such cells, r²SCAN+rVV10 passed 2 and missed 3, as the members' records say. It missed the check of changes with doping and alloying. A doped cell is one arrangement in one shape of cell, either of which can decide the sign of a change. Undoped CaTiO₃'s permittivity in r²SCAN+rVV10 is about 290 to 590 along its axes, against a measured 170 at room temperature (quoted by Železný and others)."], "members": [{"member": "La", "note": "As the cell repeats, its added La and Al atoms form endless rows of sites under 4 Å apart. By formal charges, its ions' shifts give a polarisation in µC/cm² of 5.6 in r²SCAN+rVV10, 5.9 in PBEsol and 4.1 in the LDA. Its own record lists a doubt.", "r²SCAN+rVV10": 11.5, "PBEsol": 10.6, "LDA": 13.3}, {"member": "Nd", "note": "As the cell repeats, its added Nd and Al atoms form endless rows of sites under 4 Å apart. By formal charges, its ions' shifts give a polarisation in µC/cm² of 3 in r²SCAN+rVV10, 3.6 in PBEsol and 2.5 in the LDA. Its own record lists a doubt.", "r²SCAN+rVV10": 8.1, "PBEsol": 6.2, "LDA": 12.9}, {"member": "Y", "note": "As the cell repeats, its added Y and Al atoms form endless rows of sites under 4 Å apart. By formal charges, its ions' shifts give a polarisation in µC/cm² of 8.7 in r²SCAN+rVV10, 9.4 in PBEsol and 7.9 in the LDA. Its own record lists a doubt.", "r²SCAN+rVV10": 15.1, "PBEsol": 14.0, "LDA": 16.7}], "agreement": {"margin": 0.4, "all methods": {"on_each_member's_sign": {"agree": 3, "disagree": 0}, "on_each_pair's_order": {"agree": 2, "disagree": 0, "too_close_to_tell": 1}}, "PBEsol against r²SCAN+rVV10": {"on_each_member's_sign": {"agree": 3, "disagree": 0}, "on_each_pair's_order": {"agree": 3, "disagree": 0}, "mean_difference": -1.3, "mean_absolute_difference_as_percent_of_the_mean_size": 11.2, "mean_absolute_difference_in_changes_between_members_as_percent_of_their_mean_size": 14.3}, "LDA against r²SCAN+rVV10": {"on_each_member's_sign": {"agree": 3, "disagree": 0}, "on_each_pair's_order": {"agree": 2, "disagree": 0, "too_close_to_tell": 1}, "mean_difference": 2.73, "mean_absolute_difference_as_percent_of_the_mean_size": 23.6, "mean_absolute_difference_in_changes_between_members_as_percent_of_their_mean_size": 45.7}}}, {"quantity": "the permittivity between fields of ±1 MV/cm along the most polarisable axis", "methods_and_checks": ["DFT in VASP at 0 K, in small ordered cells, from structures that the learned potential PET-MAD proposed. Each functional has its own relaxations. Of the checks against measurements that bear on such cells, r²SCAN+rVV10 passed none and missed 1, as the members' records say. A doped cell is one arrangement in one shape of cell, either of which can decide the sign of a change."], "members": [{"member": "La", "note": "As the cell repeats, its added La and Al atoms form endless rows of sites under 4 Å apart. Its own record lists a doubt.", "r²SCAN+rVV10": 80.7, "PBEsol": 86.4, "LDA": 68.6}, {"member": "Nd", "note": "As the cell repeats, its added Nd and Al atoms form endless rows of sites under 4 Å apart. Its own record lists a doubt.", "r²SCAN+rVV10": 103.0, "PBEsol": 110.0, "LDA": 83.7}, {"member": "Y", "note": "As the cell repeats, its added Y and Al atoms form endless rows of sites under 4 Å apart. Its own record lists a doubt.", "r²SCAN+rVV10": 66.7, "PBEsol": 72.7, "LDA": 56.8}], "agreement": {"margin": 2.5, "all methods": {"on_each_member's_sign": {"agree": 3, "disagree": 0}, "on_each_pair's_order": {"agree": 3, "disagree": 0}}, "PBEsol against r²SCAN+rVV10": {"on_each_member's_sign": {"agree": 3, "disagree": 0}, "on_each_pair's_order": {"agree": 3, "disagree": 0}, "mean_difference": 6.23, "mean_absolute_difference_as_percent_of_the_mean_size": 7.5, "mean_absolute_difference_in_changes_between_members_as_percent_of_their_mean_size": 3.6}, "LDA against r²SCAN+rVV10": {"on_each_member's_sign": {"agree": 3, "disagree": 0}, "on_each_pair's_order": {"agree": 3, "disagree": 0}, "mean_difference": -13.8, "mean_absolute_difference_as_percent_of_the_mean_size": 16.5, "mean_absolute_difference_in_changes_between_members_as_percent_of_their_mean_size": 25.9}}}, {"quantity": "the gap, in eV", "methods_and_checks": ["DFT in VASP at 0 K, in small ordered cells, from structures that the learned potential PET-MAD proposed. Each functional has its own relaxations, but for the hybrids and any G₀W₀, which are on the r²SCAN+rVV10 structures. Of the checks against measurements that bear on such cells, HSE06 passed 1 and missed none, as the members' records say. A doped cell is one arrangement in one shape of cell, either of which can decide the sign of a change."], "members": [{"member": "La", "note": "As the cell repeats, its added La and Al atoms form endless rows of sites under 4 Å apart. Its own record lists a doubt.", "r²SCAN+rVV10": 2.62, "PBEsol": 2.27, "LDA": 2.23, "HSE06": 3.77, "dielectric-dependent hybrid": 3.84}, {"member": "Nd", "note": "As the cell repeats, its added Nd and Al atoms form endless rows of sites under 4 Å apart. Its own record lists a doubt.", "r²SCAN+rVV10": 2.58, "PBEsol": 2.24, "LDA": 2.25, "HSE06": 3.75, "dielectric-dependent hybrid": 3.82}, {"member": "Y", "note": "As the cell repeats, its added Y and Al atoms form endless rows of sites under 4 Å apart. Its own record lists a doubt.", "r²SCAN+rVV10": 2.8, "PBEsol": 2.46, "LDA": 2.42, "HSE06": 4.0, "dielectric-dependent hybrid": 4.08}], "agreement": {"margin": 0.02, "all methods": {"on_each_member's_sign": {"agree": 3, "disagree": 0}, "on_each_pair's_order": {"agree": 2, "disagree": 0, "too_close_to_tell": 1}}, "PBEsol against r²SCAN+rVV10": {"on_each_member's_sign": {"agree": 3, "disagree": 0}, "on_each_pair's_order": {"agree": 3, "disagree": 0}, "mean_difference": -0.343, "mean_absolute_difference_as_percent_of_the_mean_size": 12.9, "mean_absolute_difference_in_changes_between_members_as_percent_of_their_mean_size": 4.5}, "LDA against r²SCAN+rVV10": {"on_each_member's_sign": {"agree": 3, "disagree": 0}, "on_each_pair's_order": {"agree": 2, "disagree": 0, "too_close_to_tell": 1}, "mean_difference": -0.367, "mean_absolute_difference_as_percent_of_the_mean_size": 13.8, "mean_absolute_difference_in_changes_between_members_as_percent_of_their_mean_size": 27.3}, "HSE06 against r²SCAN+rVV10": {"on_each_member's_sign": {"agree": 3, "disagree": 0}, "on_each_pair's_order": {"agree": 2, "disagree": 0, "too_close_to_tell": 1}, "mean_difference": 1.17, "mean_absolute_difference_as_percent_of_the_mean_size": 44.0, "mean_absolute_difference_in_changes_between_members_as_percent_of_their_mean_size": 22.7}, "dielectric-dependent hybrid against r²SCAN+rVV10": {"on_each_member's_sign": {"agree": 3, "disagree": 0}, "on_each_pair's_order": {"agree": 2, "disagree": 0, "too_close_to_tell": 1}, "mean_difference": 1.25, "mean_absolute_difference_as_percent_of_the_mean_size": 46.8, "mean_absolute_difference_in_changes_between_members_as_percent_of_their_mean_size": 27.3}}}]}